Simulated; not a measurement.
{"formula": "FeSn2", "space_group": "Fm-3m", "property": "orbital make-up of the electronic states", "method": {"name": "r²SCAN, with Löwdin's projections of the states", "program": "our DFT code", "known_error": "In our tests on 61 crystals, our DFT code and VASP agreed within 0.05 eV on a centre and 1 point on a share nine times in ten, but another choice of orbitals often changes a share by 10 to 60% of itself, and typically moves a centre by 0.1 eV, or by 0.3 for an early metal's d and 0.7 for a metal's p."}, "notes": ["Our DFT code projects the states on free atoms' orbitals, made orthogonal by Löwdin's method, and our own script averages over energy, so counts and shares are approximate.", "A shell's centre is the mean energy of the middle 80% of its filled states, over all its element's atoms, and its marks are the means around their 10% and 90% points. Its count includes its share of the bonds, so a formally empty shell has one too.", "Energies are from the Fermi level, and states are counted down to −12 eV, or −17 for Sn 5s and Sn 5p. A shell may have gaps between its marks, so its centre is a mean and needn't be a level. Weight in a distant band can pull a mark far out, and the centre too.", "Densities of states are of both spins, and are converged to about 5%, except beside narrow peaks and in dips. Those at the Fermi level are averaged over about 0.1 eV, so beside a steep edge they take in its tail.", "The rest of the states lies in shells that aren't named, such as most elements' outer s, or in no orbital, as between the atoms. Most metals' empty p shells aren't projected on, so their neighbours' counts and shares take in part of that weight.", "These states are calculated without spin–orbit coupling, which would split Sn 5p.", "The remaining notes are on the crystal's structure and ground state.", "r²SCAN puts the magnetic metals Cr, Fe and Co too low in energy beside many of their compounds, so one that has been made can seem unstable, most of all where that element is among its competing phases. r²SCAN puts grey tin, the reference for Sn, about 0.1 eV per atom too far below white tin, the metal (against the real difference in Mehl et al., arXiv:2010.07168). So a metal's formation energy can be about 0.1 eV too high for each Sn atom, as our fit to measured intermetallics also finds, with a wide scatter. That changes its energy above the hull only where elemental Sn is a competing phase.", "r²SCAN can give a metal moments that are too large, or that the real one lacks, and can choose the wrong order."], "caution": "The crystal's structure or ground state is in some doubt; see the notes after the results.", "structure": {"cell": {"a": 6.394}, "sites": [["Fe", "4a", 0, 0, 0], ["Sn", "8c", 0.25, 0.25, 0.25]], "relaxed_in": "r²SCAN", "starting_structure": "a calculated one from the Alexandria database"}, "values": {"filled_shells": {"Fe 3d": {"electrons_per_atom": 6.7, "centre_eV": -3.04, "lower_mark_eV": -4.5, "upper_mark_eV": -1.0}, "Sn 5s": {"electrons_per_atom": 1.5, "centre_eV": -7.8, "lower_mark_eV": -10.5, "upper_mark_eV": -2.9}, "Sn 5p": {"electrons_per_atom": 2.7, "centre_eV": -3.71, "lower_mark_eV": -8.2, "upper_mark_eV": -1.0}}, "states_at_the_fermi_level_per_eV_per_atom": 0.5, "mean_states_per_eV_per_atom_in_ranges_from_the_fermi_level": {"−1.5 to 0 eV": 0.53, "−0.3 to 0 eV": 0.32, "0 to 0.3 eV": 1.02, "0 to 1.5 eV": 0.84}, "shares_at_the_fermi_level_percent": {"Fe 3d": 56, "Sn 5p": 25, "Sn 5s": 10, "the rest": 9}, "states_at_the_fermi_level_per_eV_per_atom_of_its_element": {"Fe 3d": 0.84, "Sn 5s": 0.073, "Sn 5p": 0.19}}, "ground_state": {"method": "r²SCAN", "program": "our DFT code", "energy_above_hull_meV_per_atom": 206, "magnetic_order": "antiferromagnetic"}, "notes_on_the_results": {"notes": ["Within 1.5 eV of the Fermi level the density of states, per eV and atom and averaged over about 0.1 eV, is highest (1.17) at +0.20 eV. It stays above half of that from +0.03 to +1.43 eV. Within 1.5 eV of the Fermi level it is lowest (0.31) at −0.25 eV.", "The remaining notes are on the crystal's structure and ground state.", "Another structure of this formula, a measured one (COD 8102963) in space group I4/mcm, lies 81 meV per atom below the crystal.", "In its magnetic order, a distortion strains the crystal by up to 1.3%, which is averaged out in the structure that is given."]}, "run_times": {"this_property": ["Our DFT code, r²SCAN single point with density of states (6 atoms, 384 k-points, 2,475-point k-mesh for the density of states, spin-polarised): 23 s on 16 vCPUs (Intel Xeon)."]}}